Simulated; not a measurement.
{"formula": "Pt3Cu2In", "space_group": "Cmmm", "property": "optical response and colour of a metal", "method": {"name": "r²SCAN", "program": "dft", "known_error": "In our tests on 21 metals, its reflectance near 633 nm missed the measured one by 4 percentage points in the median, but by 19 to 28 in copper, TiN and AuAl₂, and in an earlier test by 38 in VN."}, "notes": ["The spectrum is that of independent particles, without local fields or spin–orbit coupling. The free electrons' damping isn't calculated, but taken as 0.1 eV. The transitions between bands are smeared by 0.1 eV, and their lifetimes, which would smooth peaks and dips, are left out.", "A reflectance is a flat surface's at normal incidence, and the colour is that of its mirror reflection in daylight. They and ε are means over polarisations. The film is free-standing and has that mean ε, and the sunlight is AM1.5G. The sphere is far smaller than the wavelength, and a value for a range is a mean over photon energy.", "r²SCAN puts the filled d bands of Cu too high, so any transitions from them begin too low, in a true metal by some tenths of an eV.", "The lowest plasmon is taken as the first energy at which ε₁ rises through zero with an ε₂ under 2, or under 5 if that zero is sharp."], "values": {"unscreened_plasma_energy_of_free_electrons_eV": 6.31, "least_unscreened_plasma_energy_over_polarisations_eV": 5.97, "polarisation_of_plasmon_and_onset": "along c", "lowest_plasmon_eV": null, "interband_onset_eV": null, "reflectance_percent": {"450 nm": 57, "550 nm": 54, "633 nm": 58, "650 nm": 58}, "permittivity_at_633_nm": {"ε1": -4.5, "ε2": 18}, "interband_ε2": {"0.5 eV": 31, "0.75 eV": 19, "1 eV": 20, "1.25 eV": 19, "1.5 eV": 20, "2 eV": 17, "3 eV": 12, "5 eV": 5.9}, "plasmonic_quality_−ε1/ε2_at_633_nm": 0.26, "colour_CIELAB": {"L*": 79, "a*": 3, "b*": -1, "C*": 3}, "sunlight_absorbed_by_an_opaque_piece_percent": 36, "daylight_through_a_10_nm_film_percent": 26, "width_of_hyperbolic_range_eV": 0.0, "absorption_of_a_small_sphere_in_water_um2_per_um3": {"400 to 700 nm": 17, "700 to 1350 nm": 5.8}, "mean_interband_ε2_from_800_to_2500_nm": 21}, "structure": {"cell": {"a": 4.061, "b": 12.159, "c": 7.155}, "sites": [["Pt", "4k", 0, 0, 0.2262], ["Pt", "8n", 0, 0.3346, 0.237], ["Cu", "2b", 0.5, 0, 0], ["Cu", "2c", 0.5, 0, 0.5], ["Cu", "4i", 0, 0.17, 0], ["In", "4j", 0, 0.1556, 0.5]], "relaxed_in": "r²SCAN", "starting_structure": "a calculated one from the Alexandria database"}, "ground_state": {"method": "r²SCAN", "program": "dft", "energy_above_hull_meV_per_atom": 17, "magnetic_order": "none"}, "notes_on_the_results": {"notes": ["The free electrons' plasma energy is 6.31 eV (6.3 along a, 6.0 along b and 6.7 along c). The plasmon is given for light polarised along c, where the crystal conducts best. That polarisation's ε₁ first rises through zero at 4.74 eV, but with an ε₂ of 5.2 that is too damped to count as a plasmon. That polarisation has no plasmon up to 24 eV.", "For light polarised along c, the ε₂ of the transitions between bands is already over 1 at 0.3 eV, the lowest energy that is looked at, so no onset is given.", "At 633 nm, depending on the polarisation, it reflects 55% along a, 55% along b and 63% along c, a contrast of 8 points.", "The absorption of a small sphere of it in water has no strong, clear peak between 0.5 and 5 eV, but rises to 61 μm² per μm³ by 5 eV. The sphere's plasmon needs ε₁ near −3.5 and a small ε₂.", "From 6.45 eV to 6.72 eV, ε₁ is negative for one polarisation and positive for another. But to count as hyperbolic it has to be larger in size than ε₂ in both, and no such range is 0.05 eV wide. Within that stretch it comes nearest at 6.58 eV, where ε is 0.27 + 6.4i along a, 0.36 + 6.4i along b and −0.37 + 6.5i along c."]}, "run_times": {"this_property": ["r²SCAN single point with independent-particle optics (12 atoms, 324 k-points, 192 bands, k·p interpolation between the k-points): 3.4 min on 4 vCPUs (AMD EPYC)."]}}